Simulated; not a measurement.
{"formula": "KCl", "space_group": "Fm-3m", "property": "the electronic permittivity and Born charges in a chosen functional, on the same structure", "method": {"name": "the electrons' response, starting from the crystal as relaxed in r²SCAN+rVV10", "program": "our DFT code", "settings": {"functional": "pbesol"}, "run_in": "PBEsol", "as_run": ["Our DFT code calculated the response to a field by perturbation theory in PBEsol, on the structure from r²SCAN+rVV10."], "by_quantity": ["birefringence: PBEsol, on the structure from r²SCAN+rVV10, of the electrons alone, at long wavelengths; in size", "electronic permittivity: PBEsol, on the structure from r²SCAN+rVV10", "refractive index: PBEsol, on the structure from r²SCAN+rVV10, of the electrons alone, at long wavelengths"], "in_general": "Perturbation theory in the chosen functional, with no U, gives the electrons' response to a uniform field, with local fields and exchange and correlation. The structure and magnetic order stay the ground state's, so a difference between functionals is the electrons' alone. Against about 20 crystals' measurements, the mean permittivity in PBEsol was typically 10% high, in r²SCAN 4% high and in HSE06 2% off, more at narrow gaps. Our DFT code, or in a repeat VASP, gives the permittivity and the Born charges, and our own scripts impose the crystal's symmetry and the charges' sum rule, and take square roots for the indices."}, "notes": ["Our DFT code calculated the response to a field by perturbation theory in PBEsol, on the structure from r²SCAN+rVV10."], "values": {"electronic_permittivity_in_PBEsol": 2.39, "refractive_index_in_PBEsol": 1.545, "birefringence_in_PBEsol": 0}, "structure": {"cell": {"a": 6.234}, "sites": [["K", "4a", 0, 0, 0], ["Cl", "4b", 0.5, 0.5, 0.5]], "relaxed_in": "r²SCAN+rVV10", "starting_structure": "a measured one from the Crystallography Open Database"}, "notes_on_the_results": {"notes": ["Electronic permittivity ε∞, with the ions held: 2.39. Well below the gap and above the vibrations, the mean gives a refractive index of 1.545.", "Born charges in e, as means over directions: K +1.12, Cl −1.12."]}, "run_times": {"this_calculation": ["Our DFT code, PBEsol single point (2 atoms, 5×5×5 k-mesh): 1 s on 4 vCPUs (Intel Xeon).", "Our DFT code, PBEsol DFPT permittivity and Born charges with their ground state (2 atoms, 5×5×5 k-mesh, 6×6×6 k-mesh for the field's response in a reduced basis): 36 s on 4 vCPUs (Intel Xeon).", "Together these used 2.5 vCPU-minutes."]}}